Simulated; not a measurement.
{"formula": "Ba2WO5", "space_group": "Pnma", "property": "point defect", "of": {"defect": "O vacancy", "site": ["O", "4a", 0, 0, 0]}, "method": {"name": "r²SCAN supercell at one k-point, searched from several starting structures in PBEsol, corrected for its size, and set against HSE06's band edges, with the energies of the states that are stable or nearly so from a larger supercell of 320 atoms", "program": "VASP 6.6.1, with our DFT code for the band edges and the permittivity, and pydefect 0.10.1 for the correction", "known_error": "Seven anion vacancies' levels were 0.6 eV from measured ones on average; formation energies were 0.5 eV off for Schottky and Frenkel pairs, nearly all in halides, and a like calculation of neutral oxygen vacancies was 0.8 eV off; those tests had no larger supercell."}, "notes": ["An element's sites are numbered in the order in which the structure lists them. In such a compound of W, HSE06's gap may be too wide as well as too narrow, and the levels' depths err with it. The edges' error also passes into the formation energies of charged states, and of those with a shallow or localised carrier.", "The remaining notes are on the crystal's structure and ground state.", "In a wide-gap oxide of Ti, V, Nb, Ta, Mo or W, the gap in r²SCAN is typically 0 to 15% below the measured edge of absorption, by our tests."], "caution": "Some of these results are doubtful; see the notes after them.", "structure": {"cell": {"a": 7.422, "b": 5.736, "c": 11.533}, "sites": [["Ba", "4c", 0.0218, 0.25, 0.2144], ["Ba", "4c", 0.3229, 0.25, 0.9157], ["W", "4c", 0.322, 0.25, 0.5657], ["O", "4a", 0, 0, 0], ["O", "4c", 0.225, 0.25, 0.4092], ["O", "4c", 0.4734, 0.25, 0.6947], ["O", "8d", 0.1768, 0.0104, 0.6143]], "relaxed_in": "r²SCAN", "starting_structure": "a calculated one from the Materials Project"}, "values": {"host_band_gap_eV": 4.25, "stable_charges": [2, 1, 0], "further_charges_may_be_stable": true, "transition_levels": [{"charges": "+2/+1", "above_valence_band_eV": 3.45, "below_conduction_band_eV": 0.8, "kind": "electron localised at the defect"}, {"charges": "+1/0", "above_valence_band_eV": null, "below_conduction_band_eV": null}], "formation_energy_with_fermi_level_at_valence_band_top_eV": {"+2": -5.93, "+1": -2.47, "0": 1.62}, "formation_energy_with_fermi_level_in_mid_gap_eV": -1.67, "growth_for_these_energies": {"favours_the_defect": "most", "chemical_potentials_from_elements_at_0_K_eV": {"O": -4.0}, "in_equilibrium_with": ["elemental W", "solid Ba₃WO₆ (structure by analogy)"]}, "opposite_growth": {"chemical_potentials_from_elements_at_0_K_eV": {"O": -1.1}, "in_equilibrium_with": ["O₂ gas at 1000 K and 1 bar"], "adds_to_formation_energy_eV": 2.91}, "unpaired_electrons": {"+2": 0, "+1": 1, "0": 0}, "capture_of_a_carrier": {"charge_before": 1, "captures": "hole", "zero_phonon_line_eV": 3.45, "relaxation_energy_eV": 1.19, "mean_phonon_energy_meV": 63, "huang_rhys_factor": 19.0, "classical_barrier_to_nonradiative_capture_eV": 1.07, "emission_peak_if_radiative_eV": 2.26, "emission_width_at_300_K_eV": 0.7}}, "ground_state": {"method": "r²SCAN", "program": "our DFT code", "energy_above_hull_meV_per_atom": 0, "magnetic_order": "none"}, "notes_on_the_results": {"notes": ["Charges from +2 to 0 were calculated, in a supercell of 128 atoms whose images lie 13.7 Å apart. There, at one mean-value k-point, away from Γ, VASP relaxed 16 defect structures with PBEsol, and then, with r²SCAN, the best at each charge that the defect held. A relaxation stops, often at its first step in the second functional, once it is predicted to gain under 4 meV more in the first or 8 meV in the second, and that gain is counted. One that runs out of steps may have up to 50 meV left. The size correction (after Kumagai and Oba) uses a static permittivity of 16 to over 200 by axis. Each of three sites of O had its own search through the charges. The numbers here are for the site O1, on which the defect costs least in r²SCAN, to within 0.1 eV, in mid-gap. Of the four sites that O has, only three were calculated.", "Aligned by the mean electrostatic potential, HSE06's valence-band top lies 0.75 eV below r²SCAN's, and its conduction-band bottom 0.35 eV above r²SCAN's, whose gap is 3.15 eV with the supercell's settings. These values leave out spin–orbit coupling, which narrows the ground state's gap by 0.02 eV. Unless it is said below, a deep level stays put while those edges move, so its depth changes by that edge's shift.", "With r²SCAN, VASP also relaxed the states that are stable or nearly so in a larger supercell, of 320 atoms whose images lie 17.9 Å apart, and corrected them likewise. That changed their energies by −0.02 eV at +2, +0.01 eV at +1 with the electron trapped and −0.01 eV at 0. The results include those changes, while the structures, the relaxation that follows a capture and any other state's energy are the first cell's. Counting from the valence-band top, the first cell alone gave (+2/+1) at 3.42 eV; (+1/0) unsettled at 4.12 eV.", "At the level (+2/+1) the electron is localised on a single W (one with 5 O neighbours). Its energy is taken from the orbital that it fills, in the distorted cell with that orbital empty, since r²SCAN would spread it out, and moves with the conduction-band bottom from r²SCAN to HSE06. The level (+1/0) isn't settled, since if the localised electron comes out too deep, it comes out too near the conduction band. The crossing (+2/0) doesn't depend on that, and lies 3.77 eV above the valence-band top.", "At a charge of +2, its 2 nearest W (at first 2.09 Å away) move about 0.15 Å outwards. At a charge of 0, its 2 nearest W (at first 2.09 Å away) move about 0.05 Å outwards. At a charge of +1 the defect has the localised electron. 62% of its orbital is on one W, with 11% on one O nearby. The W's 5 bonds to O, of 1.79 to 1.98 Å, lengthen by between 0.00 and 0.22 Å.", "At a charge of +1 the defect can capture a hole from the valence-band top, which frees 3.45 eV. The atoms then move, by 3.0 amu^½ Å in mass-weighted distance, and give 1.19 eV to phonons, so the emission peaks at 2.26 eV. Of that relaxation, 0.31 eV is the correction for the cell's size, mostly for the ions' polarisation beyond it. The motion and its forces are only those within the cell. By the forces that set off that motion, the phonons' mean energy is 63 meV, and so the Huang–Rhys factor is 19. That makes the band 0.64 eV wide at half its height in the cold, and 0.70 eV at 300 K. The two states' parabolas cross 1.1 eV up, which is the classical barrier to capture without light. Any error in HSE06's gap passes into these energies. Stiff modes rule the phonons' mean energy, so the Huang–Rhys factor is a lower bound. In our tests in GaN, this method's emission peaks were 0.15 to 0.9 eV too low.", "No run was made at a negative charge, since the search stops where PBEsol shows no level of the defect's own for more electrons, so such a state isn't ruled out.", "The levels on the other sites are only for information, and are from r²SCAN's energies in the first supercell, counted from HSE06's valence-band top. On O3 it costs 0.15 eV more in mid-gap, and has (+2/+1) at 3.63 eV; (+1/0) at 3.84 eV. On O2 it costs 0.57 eV more in mid-gap, and has (+2/+1) at 3.33 eV; (+1/0) unsettled at 3.94 eV.", "Whether the perfect crystal traps an electron as deeply isn't known.", "These numbers aren't settled, and are only for information. Counted from the valence-band top, the runs put the level (+1/0) at 4.09 eV.", "O₂ is taken as no richer than at 1000 K and 1 bar, and all else is at 0 K. With the Fermi level less than 2.96 eV above the valence-band top its energy is below zero, so it would form until it had pushed the Fermi level back."]}, "run_times": {"this_property": ["Our DFT code, r²SCAN single point (32 atoms, 16 k-points): 15 s on 4 vCPUs (AMD EPYC).", "Our DFT code, HSE06 single point with band energies (32 atoms, 18 k-points, bands at 8 k-points): 6.7 min on 16 vCPUs (AMD EPYC).", "Our DFT code, r²SCAN single point with band energies (32 atoms, 54 k-points, bands at 4 k-points): 63 s on 4 vCPUs (Intel Xeon Platinum 8124M).", "Our DFT code, r²SCAN DFPT Γ-point phonons, permittivity and Born charges with their ground state (32 atoms, 16 k-points, further k-points of its own for the field's response): 1.7 min on 16 vCPUs (AMD EPYC).", "Our DFT code, r²SCAN DFPT Γ-point phonons with their ground state (32 atoms, 80 k-points): 5.0 min on 16 vCPUs (AMD EPYC).", "pydefect, finite-size charge corrections, 27 runs: 2 to 13 s each on 4 vCPUs, summing to 92 s.", "Its runs, timed or not, include those on the perfect crystal, and any on an element, but not those behind its hull of competing phases."]}}